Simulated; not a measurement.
{"material": "IrSi on diamond(110)", "family": "contacts to diamond", "design": {"semiconductor": "diamond", "face": "(110)", "contact": "IrSi", "termination": null}, "name": "IrSi on diamond(110)", "semiconductor": "diamond", "semiconductor_face": "(110)", "contact": "IrSi", "contact_structure": "MnP type", "contact_space_group": "Pnma", "spin": "none, so any magnetic order is left out", "terminating_element": null, "segregated_element": null, "method": "Periodic cells of alternating semiconductor and contact, each with two interfaces and its own orientation of the contact, which takes the strain. The learned potential PET-MAD chose each cell's endings and arrangement. Our DFT code then relaxed all but the semiconductor's middle in r²SCAN (PAW, 480 eV). A barrier joins r²SCAN's Fermi level to the bulk's HSE06 band edges through the electrostatic potential in that middle, with spin–orbit coupling in the valence edge. It and the interface energy are means of the cell's two interfaces. The interface energy is against the bulk semiconductor and the strained contact, whose strain energy is the learned potential's, at the chemical potentials given, which are in the middle of any range that is left free, and against the pure element for any added atoms. That with no reservoir has each cell at the potentials that favour it least, of those that the two crystals allow. A relaxation has settled once its forces are under 0.12 eV/Å and the next step promises under 0.03 eV, or once they are under 0.35 eV/Å and two steps have gained under 0.03 eV.", "check_against_measurements": {"summary": "This method failed its comparison with measurements on such contacts. Against published hole barriers of 38 contacts on bare or terminated diamond, it was 0.62 eV off (root mean square), and 0.31 eV too high on average. The difference between two contacts or terminations was 0.66 eV off, which ties with the 0.67 eV of predicting none. Compounds and interface energies are unchecked. That comparison came before terminated faces were made to keep their order, and a rerun of most of those cases was no better. The calculated gap is 5.30 eV, against a measured 5.47 (as quoted by Baumann and Nemanich, Journal of Applied Physics 83, 2072, 1998). So these values are this method's, and aren't known to be a real contact's.", "properties": {}}, "notes": ["with one cell, the barrier is that of the arrangement found, and another search could give a different one", "every interface is clean and at 0 K; the search lets the outer 3 to 4 Å of each crystal mix, which for a reactive metal can take up most or all of the contact, as that may be only 11 Å thick", "the search is short and can miss the lowest arrangement, and the barriers have no image lowering or band bending", "the k-mesh is shifted to leave out the zone's centre, so states at a band's very edge aren't sampled; a negative barrier means that the Fermi level lies in the band, and its size is rough", "VASP supplied the band edges' small steps from the k-mesh to the true extrema, and the spin–orbit shift"], "caution": "Some of these results are doubtful; see the notes after them.", "electron_barrier_eV": 4.34, "hole_barrier_eV": 0.96, "hse06_band_gap_eV": 5.3, "interface_energy_J_per_m2": 4.67, "interface_energy_with_no_reservoir_J_per_m2": 4.78, "values_are": "means over the cells", "cells_without_a_result": 0, "barrier_standard_error_eV": 0.14, "barrier_standard_error_is": "from the 0.14 eV by which such a contact's cells usually scatter", "chemical_potentials_against_the_elements_eV": {"C": 0.0, "Ir": -0.73, "Si": -0.73}, "cells": [{"contact_face": "(101)", "contact_strains_percent": [4.2, -5.2], "area_angstrom2": 53.8, "formula": "C168Ir24Si23", "electron_barrier_eV": 4.34, "hole_barrier_eV": 0.96, "interface_energy_J_per_m2": 4.67, "k_mesh": [4, 4, 1], "largest_force_eV_per_angstrom": 0.263, "relaxation_settled": true, "thickest_mixed_layer_angstrom": 0.0, "contact_atoms": 47, "contact_atoms_over_3.6_angstrom_from_the_semiconductors": 31, "structure_from_the_learned_potential": {"lattice_angstrom": [[5.035, 3.561, 0.0], [-5.035, 7.121, 0.0], [-1.435, -1.822, 30.433]], "species": ["Si", "Si", "Ir", "Si", "Si", "Ir", "Ir", "Ir", "Ir", "Ir", "Ir", "Si", "Ir", "Si", "Si", "Si", "C", "C", "C", "C", "C", "C", "C", "C", "C", "C", "C", "C", "C", "C", "C", "C", "C", "C", "C", "C", "C", "C", "C", "C", "C", "C", "C", "C", "C", "C", "C", "C", "C", "C", "C", "C", "C", "C", "C", "C", "C", "C", "C", "C", "C", "C", "C", "C", "C", "C", "C", "C", "C", "C", "C", "C", "C", "C", "C", "C", "C", "C", "C", "C", "C", "C", "C", "C", "C", "C", "C", "C", "C", "C", "C", "C", "C", "C", "C", "C", "C", "C", "C", "C", "C", "C", "C", "C", "C", "C", "C", "C", "C", "C", "C", "C", "C", "C", "C", "C", "C", "C", "C", "C", "C", "C", "C", "C", "C", "C", "C", "C", "C", "C", "C", "C", "C", "C", "C", "C", "C", "C", "C", "C", "C", "C", "C", "C", "C", "C", "C", "C", "C", "C", "C", "C", "C", "C", "C", "C", "C", "C", "C", "C", "C", "C", "C", "C", "C", "C", "C", "C", "C", "C", "C", "C", "C", "C", "C", "C", "C", "C", "C", "C", "C", "C", "C", "C", "Si", "Ir", "Ir", "Si", "Si", "Ir", "Ir", "Ir", "Ir", "Ir", "Si", "Ir", "Si", "Si", "Si", "Si", "Si", "Si", "Si", "Ir", "Ir", "Ir", "Ir", "Ir", "Ir", "Ir", "Ir", "Si", "Si", "Si", "Si"], "cartesian_positions_angstrom": [[-1.626, 4.993, -13.989], [0.845, 6.754, -13.969], [-0.51, 8.796, -13.316], [0.542, 1.783, -13.291], [3.149, 3.633, -13.261], [0.8, 4.304, -13.269], [3.29, 5.999, -13.26], [-3.022, 6.937, -13.144], [-1.463, 4.891, -11.686], [0.224, 6.796, -11.683], [2.069, 2.324, -11.516], [1.191, 8.887, -11.368], [4.532, 4.044, -11.196], [2.425, 6.636, -11.154], [0.51, 3.977, -10.75], [-1.77, 7.585, -10.747], [-3.784, 5.517, -9.495], [-1.192, 1.726, -9.475], [-0.062, 9.845, -9.464], [2.518, 6.054, -9.46], [-1.283, 5.399, -9.45], [0.01, 6.182, -9.452], [1.209, 5.23, -9.412], [-2.482, 6.342, -9.408], [0.013, 2.674, -9.392], [-1.274, 8.9, -9.371], [2.503, 2.586, -9.347], [1.263, 1.854, -9.34], [1.266, 8.024, -8.27], [2.515, 7.097, -8.25], [0.018, 7.137, -8.225], [-1.275, 4.43, -8.228], [2.52, 3.587, -8.185], [3.792, 4.442, -8.19], [5.015, 3.568, -8.179], [-3.79, 7.985, -8.187], [-0.016, 3.556, -8.14], [1.24, 4.427, -8.14], [-1.24, 8.009, -8.138], [-2.507, 7.147, -8.138], [-3.772, 5.337, -6.951], [0.004, 6.228, -6.943], [2.51, 6.227, -6.944], [-1.267, 5.339, -6.942], [3.773, 5.342, -6.928], [0.003, 9.787, -6.926], [-2.519, 6.232, -6.914], [2.524, 2.67, -6.914], [1.254, 5.338, -6.913], [1.256, 1.785, -6.917], [-1.248, 8.9, -6.9], [-0.012, 2.67, -6.898], [1.263, 8.007, -5.683], [-1.264, 4.45, -5.671], [-2.519, 3.557, -5.681], [0.0, 7.12, -5.674], [3.776, 4.449, -5.667], [-3.776, 8.009, -5.66], [-1.255, 8.01, -5.655], [-2.514, 7.12, -5.653], [2.519, 3.562, -5.66], [-5.031, 7.118, -5.666], [1.256, 4.449, -5.654], [-0.006, 3.562, -5.651], [1.26, 8.901, -4.412], [0.002, 6.231, -4.407], [-1.258, 1.783, -4.407], [-1.258, 5.344, -4.409], [2.516, 6.229, -4.412], [-2.518, 6.231, -4.402], [1.261, 1.783, -4.401], [1.257, 5.34, -4.403], [2.521, 2.668, -4.404], [0.001, 9.79, -4.405], [-1.256, 8.898, -4.404], [0.0, 2.672, -4.4], [-2.518, 7.121, -3.147], [1.259, 8.011, -3.147], [2.518, 3.561, -3.147], [-3.777, 8.011, -3.147], [0.0, 3.561, -3.147], [3.777, 4.451, -3.147], [0.0, 7.121, -3.147], [-1.259, 4.451, -3.147], [0.0, 0.0, -3.147], [-1.259, 8.011, -3.147], [-2.518, 3.561, -3.147], [1.259, 4.451, -3.147], [-1.259, 8.902, -1.888], [-2.518, 6.231, -1.888], [3.777, 5.341, -1.888], [2.518, 2.67, -1.888], [1.259, 5.341, -1.888], [0.0, 2.67, -1.888], [-3.777, 5.341, -1.888], [0.0, 6.231, -1.888], [1.259, 1.78, -1.888], [0.0, 9.792, -1.888], [-1.259, 5.341, -1.888], [2.518, 6.231, -1.888], [0.0, 0.0, -0.629], [-1.259, 8.011, -0.629], [0.0, 3.561, -0.629], [3.777, 4.451, -0.629], [-2.518, 3.561, -0.629], [1.259, 4.451, -0.629], [-2.518, 7.121, -0.629], [1.259, 8.011, -0.629], [2.518, 3.561, -0.629], [1.259, 0.89, -0.629], [0.0, 7.121, -0.629], [-1.259, 4.451, -0.629], [1.259, 1.78, 0.629], [0.0, 9.792, 0.629], [1.259, 5.341, 0.629], [0.0, 2.67, 0.629], [-1.259, 5.341, 0.629], [2.518, 6.231, 0.629], [-1.259, 8.902, 0.629], [-2.518, 6.231, 0.629], [-1.259, 1.78, 0.629], [2.518, 2.67, 0.629], [-3.777, 5.341, 0.629], [0.0, 6.231, 0.629], [2.518, 3.561, 1.888], [1.259, 0.89, 1.888], [-2.518, 3.561, 1.888], [1.259, 4.451, 1.888], [0.0, 7.121, 1.888], [-1.259, 4.451, 1.888], [0.0, 0.0, 1.888], [-1.259, 8.011, 1.888], [0.0, 3.561, 1.888], [3.777, 4.451, 1.888], [-2.518, 7.121, 1.888], [1.259, 8.011, 1.888], [-1.259, 1.78, 3.147], [2.518, 2.67, 3.147], [-1.259, 5.341, 3.147], [2.518, 6.231, 3.147], [-3.777, 5.341, 3.147], [0.0, 6.231, 3.147], [1.259, 1.78, 3.147], [0.0, 9.792, 3.147], [1.259, 5.341, 3.147], [0.0, 2.67, 3.147], [-1.259, 8.902, 3.147], [-2.518, 6.231, 3.147], [-0.001, 7.128, 4.388], [-1.259, 4.44, 4.399], [-1.262, 8.016, 4.393], [1.26, 8.014, 4.402], [0.005, 3.549, 4.409], [0.002, 0.013, 4.402], [1.261, 4.445, 4.408], [-2.516, 7.13, 4.409], [3.776, 4.453, 4.401], [2.519, 3.56, 4.42], [2.514, 7.122, 4.414], [1.264, 0.896, 4.426], [-1.262, 5.344, 5.629], [-1.255, 8.92, 5.632], [-0.014, 6.201, 5.64], [-0.005, 9.804, 5.644], [-3.779, 5.379, 5.666], [-1.246, 1.782, 5.657], [-2.492, 6.228, 5.67], [1.242, 5.337, 5.673], [-0.006, 2.655, 5.689], [2.525, 6.198, 5.695], [2.521, 2.664, 5.722], [1.267, 1.761, 5.738], [-0.021, 7.147, 6.8], [1.24, 7.936, 6.809], [-1.214, 8.03, 6.874], [-2.524, 3.64, 6.888], [-1.274, 4.487, 6.906], [-0.075, 3.553, 6.932], [3.819, 4.484, 6.921], [-0.004, 10.626, 6.928], [1.221, 4.422, 6.926], [2.531, 3.646, 6.949], [-2.419, 7.101, 6.954], [-3.732, 7.876, 7.004], [-0.603, 9.272, 8.254], [-0.982, 2.331, 8.537], [-1.36, 5.9, 8.514], [1.077, 5.239, 8.622], [1.194, 1.545, 8.717], [1.369, 7.657, 8.848], [2.601, 3.347, 9.112], [-3.674, 6.892, 10.456], [0.02, 4.174, 10.54], [-1.093, 8.539, 10.583], [-2.28, 4.807, 10.641], [2.483, 5.873, 10.711], [0.157, 6.577, 10.778], [-0.174, 1.615, 10.946], [2.484, 3.342, 11.402], [-0.114, 9.843, 12.291], [-2.732, 8.01, 12.283], [1.962, 6.718, 12.827], [-0.544, 4.915, 12.79], [3.5, 4.67, 13.038], [0.831, 2.834, 12.949], [-2.867, 5.564, 13.013], [-0.362, 7.324, 13.058], [-0.251, 9.897, 14.761], [-2.825, 8.146, 14.697], [-1.527, 3.648, 14.699], [0.988, 5.42, 14.753], [-0.067, 1.622, 15.012], [2.419, 3.383, 14.911], [-2.964, 5.67, 15.439], [-0.421, 7.475, 15.446]]}, "structure_relaxed_in_r2scan": {"lattice_angstrom": [[5.035, 3.561, 0.0], [-5.035, 7.121, 0.0], [-1.486, -1.839, 30.374]], "species": ["Si", "Si", "Ir", "Si", "Si", "Ir", "Ir", "Ir", "Ir", "Ir", "Ir", "Si", "Ir", "Si", "Si", "Si", "C", "C", "C", "C", "C", "C", "C", "C", "C", "C", "C", "C", "C", "C", "C", "C", "C", "C", "C", "C", "C", "C", "C", "C", "C", "C", "C", "C", "C", "C", "C", "C", "C", "C", "C", "C", "C", "C", "C", "C", "C", "C", "C", "C", "C", "C", "C", "C", "C", "C", "C", "C", "C", "C", "C", "C", "C", "C", "C", "C", "C", "C", "C", "C", "C", "C", "C", "C", "C", "C", "C", "C", "C", "C", "C", "C", "C", "C", "C", "C", "C", "C", "C", "C", "C", "C", "C", "C", "C", "C", "C", "C", "C", "C", "C", "C", "C", "C", "C", "C", "C", "C", "C", "C", "C", "C", "C", "C", "C", "C", "C", "C", "C", "C", "C", "C", "C", "C", "C", "C", "C", "C", "C", "C", "C", "C", "C", "C", "C", "C", "C", "C", "C", "C", "C", "C", "C", "C", "C", "C", "C", "C", "C", "C", "C", "C", "C", "C", "C", "C", "C", "C", "C", "C", "C", "C", "C", "C", "C", "C", "C", "C", "C", "C", "C", "C", "C", "C", "Si", "Ir", "Ir", "Si", "Si", "Ir", "Ir", "Ir", "Ir", "Ir", "Si", "Ir", "Si", "Si", "Si", "Si", "Si", "Si", "Si", "Ir", "Ir", "Ir", "Ir", "Ir", "Ir", "Ir", "Ir", "Si", "Si", "Si", "Si"], "cartesian_positions_angstrom": [[-1.629, 5.025, -13.982], [0.851, 6.769, -13.925], [-0.472, 8.89, -13.306], [0.531, 1.8, -13.219], [3.127, 3.694, -13.33], [0.78, 4.262, -13.264], [3.302, 6.058, -13.259], [-3.081, 6.967, -13.136], [-1.459, 4.974, -11.672], [0.25, 6.926, -11.635], [2.145, 2.411, -11.531], [1.118, 9.069, -11.363], [4.528, 4.019, -11.203], [2.47, 6.688, -11.139], [0.513, 3.997, -10.75], [-1.837, 7.57, -10.78], [-3.788, 5.508, -9.462], [-1.179, 1.735, -9.456], [-0.072, 9.823, -9.44], [2.532, 6.064, -9.456], [-1.275, 5.402, -9.449], [0.015, 6.185, -9.453], [1.217, 5.249, -9.415], [-2.485, 6.326, -9.394], [0.026, 2.68, -9.394], [-1.273, 8.902, -9.345], [2.505, 2.583, -9.361], [1.268, 1.841, -9.33], [1.267, 8.023, -8.266], [2.512, 7.093, -8.243], [0.018, 7.137, -8.224], [-1.276, 4.431, -8.23], [2.52, 3.589, -8.196], [3.794, 4.446, -8.184], [5.018, 3.566, -8.17], [-3.783, 7.981, -8.18], [-0.014, 3.562, -8.143], [1.245, 4.433, -8.145], [-1.238, 8.001, -8.136], [-2.507, 7.141, -8.129], [-3.772, 5.336, -6.944], [-0.002, 6.226, -6.942], [2.511, 6.229, -6.938], [-1.27, 5.336, -6.944], [3.774, 5.346, -6.924], [0.003, 9.786, -6.921], [-2.52, 6.228, -6.914], [2.523, 2.67, -6.924], [1.252, 5.342, -6.917], [1.257, 1.789, -6.92], [-1.249, 8.904, -6.899], [-0.009, 2.671, -6.906], [1.256, 8.011, -5.676], [-1.263, 4.454, -5.669], [-2.522, 3.565, -5.68], [0.001, 7.118, -5.673], [3.772, 4.455, -5.663], [-3.778, 8.014, -5.661], [-1.256, 8.008, -5.654], [-2.52, 7.122, -5.659], [2.517, 3.564, -5.663], [-5.035, 7.126, -5.663], [1.257, 4.453, -5.658], [-0.006, 3.565, -5.659], [1.257, 8.905, -4.408], [0.003, 6.228, -4.408], [-1.259, 1.785, -4.403], [-1.262, 5.346, -4.407], [2.518, 6.236, -4.412], [-2.521, 6.235, -4.406], [1.257, 1.784, -4.403], [1.262, 5.341, -4.404], [2.518, 2.67, -4.405], [-0.002, 9.794, -4.408], [-1.258, 8.9, -4.401], [-0.001, 2.676, -4.405], [-2.518, 7.121, -3.147], [1.259, 8.011, -3.147], [2.518, 3.561, -3.147], [-3.777, 8.011, -3.147], [0.0, 3.561, -3.147], [3.777, 4.451, -3.147], [0.0, 7.121, -3.147], [-1.259, 4.451, -3.147], [0.0, 0.0, -3.147], [-1.259, 8.011, -3.147], [-2.518, 3.561, -3.147], [1.259, 4.451, -3.147], [-1.259, 8.902, -1.888], [-2.518, 6.231, -1.888], [3.777, 5.341, -1.888], [2.518, 2.67, -1.888], [1.259, 5.341, -1.888], [0.0, 2.67, -1.888], [-3.777, 5.341, -1.888], [0.0, 6.231, -1.888], [1.259, 1.78, -1.888], [0.0, 9.792, -1.888], [-1.259, 5.341, -1.888], [2.518, 6.231, -1.888], [0.0, 0.0, -0.629], [-1.259, 8.011, -0.629], [0.0, 3.561, -0.629], [3.777, 4.451, -0.629], [-2.518, 3.561, -0.629], [1.259, 4.451, -0.629], [-2.518, 7.121, -0.629], [1.259, 8.011, -0.629], [2.518, 3.561, -0.629], [1.259, 0.89, -0.629], [0.0, 7.121, -0.629], [-1.259, 4.451, -0.629], [1.259, 1.78, 0.629], [0.0, 9.792, 0.629], [1.259, 5.341, 0.629], [0.0, 2.67, 0.629], [-1.259, 5.341, 0.629], [2.518, 6.231, 0.629], [-1.259, 8.902, 0.629], [-2.518, 6.231, 0.629], [-1.259, 1.78, 0.629], [2.518, 2.67, 0.629], [-3.777, 5.341, 0.629], [0.0, 6.231, 0.629], [2.518, 3.561, 1.888], [1.259, 0.89, 1.888], [-2.518, 3.561, 1.888], [1.259, 4.451, 1.888], [0.0, 7.121, 1.888], [-1.259, 4.451, 1.888], [0.0, 0.0, 1.888], [-1.259, 8.011, 1.888], [0.0, 3.561, 1.888], [3.777, 4.451, 1.888], [-2.518, 7.121, 1.888], [1.259, 8.011, 1.888], [-1.259, 1.78, 3.147], [2.518, 2.67, 3.147], [-1.259, 5.341, 3.147], [2.518, 6.231, 3.147], [-3.777, 5.341, 3.147], [0.0, 6.231, 3.147], [1.259, 1.78, 3.147], [0.0, 9.792, 3.147], [1.259, 5.341, 3.147], [0.0, 2.67, 3.147], [-1.259, 8.902, 3.147], [-2.518, 6.231, 3.147], [-0.001, 7.132, 4.396], [-1.261, 4.439, 4.403], [-1.267, 8.019, 4.395], [1.261, 8.016, 4.402], [0.002, 3.548, 4.405], [-0.002, 0.01, 4.402], [1.254, 4.438, 4.407], [-2.52, 7.13, 4.41], [3.769, 4.447, 4.405], [2.511, 3.556, 4.417], [2.512, 7.118, 4.409], [1.258, 0.895, 4.425], [-1.27, 5.349, 5.637], [-1.258, 8.918, 5.635], [-0.012, 6.192, 5.657], [-0.009, 9.812, 5.646], [-3.777, 5.401, 5.659], [-1.26, 1.779, 5.658], [-2.496, 6.247, 5.679], [1.239, 5.324, 5.66], [-0.017, 2.649, 5.678], [2.51, 6.196, 5.688], [2.514, 2.661, 5.718], [1.263, 1.757, 5.732], [-0.0, 7.183, 6.764], [1.242, 7.957, 6.774], [-1.208, 8.044, 6.886], [-2.544, 3.635, 6.845], [-1.296, 4.472, 6.891], [-0.087, 3.546, 6.903], [3.799, 4.479, 6.922], [-0.016, 10.643, 6.934], [1.198, 4.403, 6.922], [2.513, 3.644, 6.919], [-2.42, 7.101, 6.968], [-3.737, 7.893, 7.024], [-0.586, 9.288, 8.257], [-0.984, 2.403, 8.542], [-1.479, 5.846, 8.575], [0.949, 5.255, 8.595], [1.181, 1.585, 8.741], [1.302, 7.632, 8.789], [2.648, 3.485, 9.079], [-3.734, 6.953, 10.461], [-0.018, 4.161, 10.544], [-1.186, 8.614, 10.566], [-2.362, 4.759, 10.654], [2.361, 5.794, 10.64], [-0.002, 6.594, 10.661], [-0.237, 1.647, 10.972], [2.419, 3.35, 11.392], [-0.175, 9.887, 12.253], [-2.792, 8.039, 12.258], [1.9, 6.735, 12.776], [-0.614, 4.94, 12.764], [3.416, 4.72, 13.036], [0.757, 2.866, 12.95], [-2.938, 5.561, 12.96], [-0.434, 7.334, 12.977], [-0.299, 9.897, 14.702], [-2.878, 8.154, 14.656], [-1.581, 3.681, 14.678], [0.925, 5.434, 14.692], [-0.136, 1.626, 14.964], [2.386, 3.393, 14.883], [-3.01, 5.693, 15.419], [-0.461, 7.475, 15.362]]}}], "notes_on_the_results": {"notes": ["the search could add or remove atoms at the chemical potentials given, as if from a reservoir, and the interface energy includes what that gained; had the two crystals been their only source, with pure elements left over, the same cells would give 4.78 J/m², or less if those elements reacted in turn", "the learned potential has this contact's own cell up to 5% from r²SCAN's, so its choice of cells, and the strain energy that the interface energy rests on, are less sure"]}, "run_times": ["structure search with the learned potential PET-MAD (215 atoms): 700 s on 16 vCPUs (Intel Xeon).", "r²SCAN relaxation in our DFT code (215 atoms): 403 s on 16 vCPUs (Intel Xeon).", "r²SCAN single point in our DFT code (215 atoms): 976 s on 16 vCPUs (Intel Xeon)."]}